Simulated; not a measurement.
{"fragment": "Ta(CH3)", "formula": "TaCH3", "face": "ε-TaN(10-11)", "about": "Part of a network of reactions for the thermal atomic layer deposition of TaN on itself. The slab was cut from the crystal at rev-vdW-DF2's lattice (a = 5.210, c = 2.913 Å), and is 9.2 Å thick, with its lowest 58% of atoms held and N outermost. In rev-vdW-DF2 it had the lowest surface energy of 12 endings with the film's own formula, of 4 low-index faces that aren't polar, each in its smallest cell. In rev-vdW-DF2's tests of this slab with Cl, CO and an adatom, a finer k-mesh than the energies' moved an energy of adsorption by up to 0.02 eV (0.7%), a wider cell (where the site was the same) by 0.006 eV (0.3%), and more held layers by 0.03 eV (1.1%), where the percentages are of those energies' mean size. Vibrations are taken on a rigid slab, so by the reduced mass the stretch of a bond to one of its N, other than H's, can be a quarter or more too low. The film is taken to be this form of the crystal, though it may grow in another, or be amorphous.", "method": "Plane-wave PAW DFT. rev-vdW-DF2 made the structures and vibrations, from starts that learned potentials proposed, and r²SCAN+rVV10, optB88-vdW and RPBE are single points on those structures. optB88-vdW is close kin to rev-vdW-DF2, so their agreement shows little, and RPBE has no dispersion, so it binds large fragments too weakly. A star marks what is adsorbed. Each fragment is alone in its cell on a clean face, where a film that grows is crowded and rough. Energies are electronic, with no zero-point energy unless they say so. The slab is Ta48N48, with its lowest 56 atoms held, in a cell of 1.12 nm² by 25 Å, with a dipole correction. Its k-mesh is 2×2 shifted for structures and 3×3 shifted for energies, which are extrapolated from a Gaussian smearing of 0.2 eV. Each energy had a search for lower electronic states. rev-vdW-DF2's also tested for a magnet, and the other methods have spin only where it found one. Free molecules and solids were relaxed in rev-vdW-DF2 too, in cells and meshes of their own, and each method has one cutoff for them and the slab. Atoms count as bonded within 1.22 times the sum of their covalent radii plus 0.1 Å, and hollows of different stacking aren't told apart. Wavenumbers are with the slab held still, so by the reduced mass the stretch of a bond to one of its atoms is too low, by up to about half where that atom is much the lighter.", "search": "The learned potential PET-MAD relaxed 40 starts, which were made by docking it at random sites. It then tried 16 changes to the lowest. Another learned potential relaxed 96 more starts. DFT relaxed 2 of the proposed structures.", "known_errors": ["Against 9 binding energies of H, O and small molecules on Ru, Rh and Ir, derived from measurements, the mean absolute error was 0.33 eV (29% of the mean size) in rev-vdW-DF2, 0.49 (43%) in r²SCAN+rVV10, 0.33 (29%) in optB88-vdW and 0.29 (25%) in RPBE. In rev-vdW-DF2, all of them were too strong. RPBE's error is mostly that of NH₃ and two alkanes, which it binds too weakly or not at all. In rev-vdW-DF2, 7 differences between them of over 0.2 eV (0.61 on average) were 25% off, and 100% had the right sign. So rev-vdW-DF2 missed our pass mark (0.2 eV and 25%, with differences under 50% off and 85% right in sign). Trends between faces are barely tested. No measured case had a halogen, a precursor or a large ligand, or was on Mo or a compound.", "In all 26 whole reactions that were checked against tabulated enthalpies (of metal halides, carbonyls and RuO₄), all four methods put the way from the gaseous precursor to the film too far uphill, by a mean 1.6 to 1.9 eV a molecule (47% to 57% of the mean size). Their spread doesn't show this error, and how it's shared among the steps is unknown.", "A random 75 early fragments were searched again, about three times as hard and from another seed. In rev-vdW-DF2 that found a state over 0.1 eV lower (3% of a mean formation energy) in 6 of them, by at most 0.8 eV. The larger ones among them had had about 50 to 65 starts on PET-MAD, where later ones have 112."], "formation_energy_eV": {"reaction": "Ta(solid) + CH4(g) → Ta(CH3)* + 0.5 H2(g)", "rev-vdW-DF2": 0.87, "r²SCAN+rVV10": 0.84, "optB88-vdW": 0.79, "RPBE": 1.15, "range": "0.36 eV, 39% of their mean size (0.08 eV without RPBE)", "signs": "agree"}, "in_rev-vdW-DF2": {"bonded": "Ta to 2 N and 4 Ta", "bonds_to_the_slab_Å": {"Ta1–N(s)": [1.98, 2.05], "Ta1–Ta(s)": [2.81, 2.9, 3.09, 3.4]}, "own_bonds_Å": {"Ta1–C2": 2.16, "C2–H3": 1.11, "C2–H4": 1.1, "C2–H5": 1.1}, "bader_charge_e": 0.83, "bader_charges_e": {"Ta1": 1.36, "C2": -0.54, "H3": -0.0, "H4": 0.01, "H5": 0.0}, "work_function_eV": {"clean": 4.28, "with_it": 4.28}, "d_band_centre_of_the_bonded_atoms_when_clean_eV": 0.95, "largest_move_of_a_slab_atom_Å": 0.2, "wavenumbers_cm-1": "50 63 79 114 165 173 366 431 510 1127 1348 1362 2867 2952 2987", "poses_and_their_eV_above_it_on_the_structures_mesh": [["Ta to 2 N and 4 Ta", 0.0], ["Ta to 2 N and 4 Ta; C to 1 Ta", 0.06]], "structure_Å": "Ta1 0.00 0.00 0.98; C2 -0.05 0.67 3.03; H3 0.67 0.04 3.58; H4 0.27 1.72 3.16; H5 -1.04 0.56 3.51; Ta(s) -1.67 0.22 -1.28; Ta(s) 0.34 -2.46 -0.86; Ta(s) 0.27 2.82 -0.89; N(s) 0.40 0.78 -0.87; Ta(s) 2.50 0.11 -0.49; N(s) -1.19 -1.38 0.18"}, "run_times": ["a search for a fragment's poses with the learned potential PET-MAD (101 atoms): 251 s on 16 vCPUs (AMD EPYC).", "relaxations with a learned potential, and not DFT (101 atoms): 13 s on one shared H100.", "rev-vdW-DF2 relaxation of a slab, 3 runs (96 to 101 atoms): 72 to 1,029 s each on 16 vCPUs (AMD EPYC, Intel Xeon).", "rev-vdW-DF2 single point on a slab, with a search for lower electronic states, 4 runs (96 to 101 atoms): 51 to 1,028 s each on 16 vCPUs (AMD EPYC, Intel Xeon).", "r²SCAN+rVV10 single point on a slab, with a search for lower electronic states, 2 runs (96 to 101 atoms): 514 to 682 s each on 16 vCPUs (Intel Xeon).", "optB88-vdW single point on a slab, with a search for lower electronic states, 2 runs (96 to 101 atoms): 78 to 151 s each on 16 vCPUs (AMD EPYC).", "RPBE single point on a slab, with a search for lower electronic states, 2 runs (96 to 101 atoms): 153 to 180 s each on 16 vCPUs (Intel Xeon).", "rev-vdW-DF2 force constants of an adsorbate by finite differences in the DFT code (101 atoms): 1,690 s on 16 vCPUs (Intel Xeon)."]}